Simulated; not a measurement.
{"formula": "Tl3Nd2DyTe6", "space_group": "C2/m", "property": "relaxed structure and formation energy", "method": {"name": "r²SCAN+rVV10", "program": "our DFT code"}, "notes": ["A learned potential took the relaxation's first steps, and DFT finished it. No distortion of lower symmetry was looked for, except any that an order of spins or orbitals brings, so the crystal may be unstable against one.", "The values with spin–orbit coupling rest on a further run, with no atom moved. All the others leave it out. In our tests on six compounds, our DFT code and VASP differed by 0.01 eV per atom on average in the coupling's effect on the formation energy.", "The hull is built from a list of measured and predicted phases of these elements, in the same method. Most of those were relaxed by a learned potential and then loosely by DFT, which in a few left the potential's cell as it was.", "A label such as Tl1 counts that element's sites, in the structure's order.", "The formation energy is relative to hcp Tl, double hcp Nd, hcp Dy (taken without spin, though weak 5d moments would lower that metal by about 20 meV per atom in r²SCAN with 4f frozen) and trigonal Te.", "Our list of phases has no other structure of this formula, so none was compared.", "Nd and Dy are calculated as trivalent, with their 4f electrons held in the core, so those moments and levels are left out. Their PAW files are pslibrary's, regenerated with an added f projector that was set by agreement with VASP.", "Holding 4f in the core leaves false steps in formation energy from one lanthanide to the next. The energy above the hull mostly cancels these steps. A frozen 4f shell overstates the lanthanides' contraction. In our r²SCAN tests against measured cells, insulators' volumes were typically 2% too large with Pr or Nd and 1 to 2% too small with Dy to Tm, against 0.5% too large with Y, La or Lu.", "Without spin–orbit coupling, a narrow gap in r²SCAN+rVV10 of a compound of Sb, Te, Hg or Tl can be too wide as well as too narrow.", "With spin–orbit coupling a gap in r²SCAN+rVV10 is usually too narrow, so it needn't be nearer the real one than the gap without.", "Its values with spin–orbit coupling are our DFT code's without it, plus the changes that VASP finds in r²SCAN, since our DFT code can't add it with our PAW files that hold 4f electrons in the core."], "structure": {"cell": {"a": 7.772, "b": 13.459, "c": 8.483, "beta": 107.78}, "sites": [["Tl", "2a", 0, 0, 0], ["Tl", "4g", 0, 0.3306, 0], ["Nd", "4h", 0, 0.1662, 0.5], ["Dy", "2d", 0, 0.5, 0.5], ["Te", "4i", 0.2489, 0, 0.7224], ["Te", "8j", 0.2359, 0.3373, 0.7198]], "relaxed_in": "r²SCAN+rVV10", "before_relaxation": {"source": "a calculated one from the Alexandria database", "space_group": "C2/m", "cell": {"a": 7.851, "b": 13.595, "c": 8.589, "beta": 107.74}, "sites": [["Tl", "2a", 0, 0, 0], ["Tl", "4g", 0, 0.3309, 0], ["Nd", "4h", 0, 0.1663, 0.5], ["Dy", "2d", 0, 0.5, 0.5], ["Te", "4i", 0.2476, 0, 0.7194], ["Te", "8j", 0.2352, 0.3371, 0.7173]]}}, "values": {"formation_energy_eV_per_atom": -1.246, "energy_above_hull_meV_per_atom": 2, "band_gap_eV": 0.71, "gap_is_direct": false, "least_direct_gap_eV": 1.48, "density_g_per_cm3": 7.19, "volume_Å3_per_atom": 35.21, "magnetic_order_without_4f_moments": "none", "formation_energy_with_spin_orbit_eV_per_atom": -1.208, "band_gap_with_spin_orbit_eV": 0.59, "least_direct_gap_with_spin_orbit_eV": 1.28, "dimensions_of_bonding": 3, "is_polar": false, "nearest_neighbours_Å": {"Dy–Te": 3.09, "Nd–Te": 3.17, "Tl–Te": 3.42}, "neighbours": {"Tl1": "6 Te (4 at 3.42 and 2 at 3.47 Å) [TlTe₆ octahedron, angles 80 to 100°]", "Tl2": "6 Te (2 at 3.42, 2 at 3.43 and 2 at 3.46 Å) [TlTe₆ octahedron, angles 80 to 99°]", "Nd": "6 Te at 3.17 Å [NdTe₆ octahedron]", "Dy": "6 Te (4 at 3.09 and 2 at 3.10 Å) [DyTe₆ octahedron]", "Te1": "1 Dy at 3.10 Å, 2 Nd at 3.17 Å and 3 Tl (2 at 3.43 and 1 at 3.47 Å)", "Te2": "1 Dy at 3.09 Å, 2 Nd at 3.17 Å and 3 Tl (2 at 3.42 and 1 at 3.46 Å)"}, "lowest_mixture_of_other_formulas": [{"formula": "TlNdTe2", "space_group": "R-3m", "share_of_atoms": 0.667, "formation_energy_eV_per_atom": -1.254, "structure_is_from": "the Materials Project"}, {"formula": "TlDyTe2", "space_group": "R-3m", "share_of_atoms": 0.333, "formation_energy_eV_per_atom": -1.236, "structure_is_from": "the Materials Project"}], "energy_above_that_mixture_meV_per_atom": 2}, "notes_on_the_results": {"notes": ["Through its 6 Te, each Tl shares edges with 6 Tl, 4 Nd and 2 Dy, and corners with 4 Nd and 2 Dy. Through its 6 Te, Nd shares edges with 6 Tl, 3 Nd and 3 Dy, and corners with 6 Tl. Through its 6 Te, Dy shares edges with 6 Tl and 6 Nd, and corners with 6 Tl.", "No moments survive from a start with parallel spins.", "The band gap is indirect, from the zone-boundary point k = (0, 0, 0.5) to the zone-boundary point k = (0.5, 0.5, −0.5). The least direct gap lies at the zone-boundary point k = (0, 0, 0.5). Here k is in the reciprocal axes of the conventional cell.", "In VASP's r²SCAN, the gap with spin–orbit coupling is 0.64 eV, against 0.75 eV without it. Its band edges weren't searched for again with spin–orbit coupling, so its gap with that may be too wide."], "on_the_method": {"known_error": "On compounds with a large volume per atom in our tests, it missed measured formation enthalpies by 0.06 eV per atom and volumes by 1.7% on average. Its competing phases and elements may have used any of our builds. Put on one zero, their energies agreed within 0.13 meV per atom in nine of ten, but about one magnetic run in fifty ended in another state."}}, "run_times": {"relaxation_and_ground_state": ["The learned potential PET-OMat, first guess at the structure, which DFT may not use (12 atoms): 9 s on 4 vCPUs (Intel Xeon).", "Our DFT code, r²SCAN+rVV10 single point (12 atoms, 3×3×3 k-mesh, spin-polarised): 25 s on 4 vCPUs (Intel Xeon).", "Our DFT code, r²SCAN+rVV10 relaxation, 2 runs (12 atoms): 8 s (100 k-points, 2 steps) and 9 s (3×3×3 k-mesh, 5 steps) on 16 vCPUs (Intel Xeon).", "Our DFT code, r²SCAN+rVV10 single point with band energies, 2 runs (12 atoms, 63 k-points): 15 s (bands at 25 k-points) and 18 s (bands at 85 k-points) on 16 vCPUs (Intel Xeon)."]}}